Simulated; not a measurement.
{"formula": "PbCd2MnCl8", "space_group": "P2/m", "property": "band gap", "method": {"name": "HSE06, without phonons or spin–orbit coupling, but for the values that name the coupling", "program": "dft", "known_error": "In our tests on 44 magnetic insulators of 3d metals, HSE06 missed the measured gap, mostly an edge of absorption, by 0.7 eV on average, and was usually too wide."}, "notes": ["Whether the gap is direct is judged in the zone of the magnetic cell, which is twice as large as the crystal's primitive cell and folds its bands.", "Excitations within a partly filled d shell can absorb light far below this gap.", "That is with the moments along c, and is only an estimate, since a magnet's band edges may be other states in the two methods.", "The remaining notes are on the crystal's structure and ground state.", "r²SCAN+U+rVV10 can choose the wrong magnetic order, or give one to a crystal that really has none."], "values": {"band_gap_eV": 4.05, "gap_type": "direct", "least_direct_gap_eV": 4.05, "band_gap_with_spin_orbit_eV": 4.03, "sizes_of_the_largest_moments_within_atomic_spheres_μB": {"Mn": 4.5}}, "structure": {"cell": {"a": 6.02, "b": 7.99, "c": 6.346, "beta": 90.67}, "sites": [["Pb", "1a", 0, 0, 0], ["Cd", "2l", 0.5, 0.2611, 0.5], ["Mn", "1b", 0, 0.5, 0], ["Cl", "2m", 0.2703, 0, 0.6345], ["Cl", "2n", 0.2535, 0.5, 0.6646], ["Cl", "4o", 0.2465, 0.2778, 0.1591]], "relaxed_in": "r²SCAN+U+rVV10 (U = 1.7 eV on Mn)", "starting_structure": "a calculated one from the Alexandria database"}, "ground_state": {"method": "r²SCAN+U+rVV10", "program": "dft", "energy_above_hull_meV_per_atom": 44, "band_gap_eV": 3.41, "band_gap_with_spin_orbit_eV": 3.39, "magnetic_order": "antiferromagnetic"}, "notes_on_the_results": {"notes": ["The gap with spin–orbit coupling is HSE06's, less the 0.02 eV that the coupling takes from the gap in r²SCAN+U+rVV10 on this structure."]}, "run_times": {"this_property": ["HSE06 single point with band energies (24 atoms, 12 k-points, bands at 4 k-points, spin-polarised): 1.8 min on 16 vCPUs (Intel Xeon)."]}}